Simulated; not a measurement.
{"formula": "Ba2GeSbSe5", "space_group": "Cmc2_1", "property": "electric field gradients and quadrupole couplings", "method": {"name": "r²SCAN+rVV10", "program": "dft", "known_error": "In our tests on 74 crystals, 83 quadrupole couplings of various elements lay typically 10% from the measured ones, and within 25% four times in five, though small ones can be far off."}, "notes": ["The gradients are for atoms at rest. Vzz is the tensor's principal value of largest size. A coupling is the size of eQVzz/h, for the isotope's tabulated quadrupole moment Q (Stone, IAEA, INDC(NDS)-0833, 2021). A site's number counts its element's sites in the structure's order.", "Spin–orbit coupling is left out, which can move the gradients at and beside Sb. In our tests it moved some heavy elements' by next to nothing, and Bi's in Bi₂Se₃ by over half."], "caution": "Some of these results are doubtful; see the notes after them.", "values": {"sites": {"Ba1": {"Vzz_1e21_V_per_m2": 5.69, "asymmetry": 0.93, "isotope": "137Ba", "quadrupole_coupling_size_MHz": 32.4, "highest_NQR_line_MHz": 18.4}, "Ba2": {"Vzz_1e21_V_per_m2": -6.5, "asymmetry": 0.37, "isotope": "137Ba", "quadrupole_coupling_size_MHz": 37.1, "highest_NQR_line_MHz": 19.0}, "Ge": {"Vzz_1e21_V_per_m2": -6.04, "asymmetry": 0.66, "isotope": "73Ge", "quadrupole_coupling_size_MHz": 28.6, "highest_NQR_line_MHz": 4.6}, "Sb": {"Vzz_1e21_V_per_m2": -16.0, "asymmetry": 0.31, "Vzz_axis": "towards a neighbouring Se", "isotope": "121Sb", "quadrupole_coupling_size_MHz": 210, "highest_NQR_line_MHz": 61.9}, "Se1": {"Vzz_1e21_V_per_m2": 36.8, "asymmetry": 0.23}, "Se2": {"Vzz_1e21_V_per_m2": -22.9, "asymmetry": 0.84}, "Se3": {"Vzz_1e21_V_per_m2": 14.2, "asymmetry": 0.37}, "Se4": {"Vzz_1e21_V_per_m2": 27.9, "asymmetry": 0.08}, "Se5": {"Vzz_1e21_V_per_m2": 28.1, "asymmetry": 0.02}}}, "structure": {"cell": {"a": 4.519, "b": 18.369, "c": 12.789}, "sites": [["Ba", "4a", 0, 0.1155, 0], ["Ba", "4a", 0, 0.126, 0.3663], ["Ge", "4a", 0, 0.4493, 0.2573], ["Sb", "4a", 0, 0.2066, 0.6594], ["Se", "4a", 0, 0.0282, 0.6827], ["Se", "4a", 0, 0.292, 0.0196], ["Se", "4a", 0, 0.3194, 0.3152], ["Se", "4a", 0, 0.3474, 0.6823], ["Se", "4a", 0, 0.4956, 0.9276]], "relaxed_in": "r²SCAN+rVV10", "starting_structure": "a calculated one from the Alexandria database"}, "ground_state": {"method": "r²SCAN+rVV10", "program": "dft", "energy_above_hull_meV_per_atom": 36, "magnetic_order": "none"}, "notes_on_the_results": {"notes": ["At Sb, a coarser mesh of k-points changes the gradient by 12%.", "By Löwdin's projections, Sb's p orbital along the axis of Vzz holds 0.84 electrons, and the two across it 0.78 each on average. These counts move charge from anions to cations, so they compare only between sites with like neighbours, and to about 0.03 electron. In our tests an imbalance of under 0.2 electron followed the gradient poorly.", "At Ba1, Ba2, Ge, Se1, Se2, Se3, Se4 and Se5, a coarser mesh of k-points may change the gradient by up to a quarter, or by 0.04 × 10²¹ V/m² where it is small.", "Where the asymmetry is near 1, Vzz's sign and axis say little."]}, "run_times": {"this_property": ["r²SCAN+rVV10 single point with electric field gradients, 2 runs (18 atoms): 35 s (432 k-points) and 62 s (180 k-points) on 16 vCPUs.", "r²SCAN+rVV10 single point (18 atoms, 180 k-points): 98 s on 16 vCPUs (Intel Xeon).", "Together these used 52 vCPU-minutes."]}}